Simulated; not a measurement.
{"formula": "TlVCl3", "space_group": "P6_3/mmc", "property": "orbital make-up of the electronic states", "method": {"name": "r²SCAN+U+rVV10 (U = 1 eV on V), with Löwdin's projections of the states", "program": "our DFT code", "known_error": "In our tests on eleven compounds of Cr to Ni, VASP's U, which acts on other orbitals than our DFT code's, gave the d states 1 to 9 points more of the valence edge, in one made the lowest empty state another band's, and moved the d states' centre up by up to 0.4 eV and the anion's p down by up to 0.6 in the five where those were compared, while another choice of orbitals often changes a share by 10 to 60% of itself."}, "notes": ["Our DFT code projects the states on free atoms' orbitals, made orthogonal by Löwdin's method, and our own script averages over energy, so counts and shares are approximate.", "A shell's centre is the mean energy of the middle 80% of its filled states, over all its element's atoms, and its marks are the means around their 10% and 90% points. Its count includes its share of the bonds, so a formally empty shell has one too.", "Energies are from the valence-band top, and states are counted down to −17 eV. A shell may have gaps between its marks, so its centre is a mean and needn't be a level. Weight in a distant band can pull a mark far out, and the centre too.", "The U lowers the filled states of the shell that it acts on and raises the empty ones, so these figures depend on its size.", "The shares of the highest filled and the lowest empty state are means over any states that are degenerate with them. Those within 0.3 eV can differ, since a flatter band nearby can outweigh that state.", "The rest of the states lies in shells that aren't named, such as most elements' outer s, or in no orbital, as between the atoms. Most metals' empty p shells aren't projected on, so their neighbours' counts and shares take in part of that weight.", "These states are calculated without spin–orbit coupling, which would split Tl 6p.", "The remaining notes are on the crystal's structure and ground state.", "In our tests on five chlorides and bromides, the gap in r²SCAN with a U was up to 1.5 eV too narrow.", "With spin–orbit coupling a gap in r²SCAN+U+rVV10 is usually too narrow, so it needn't be nearer the real one than the gap without.", "r²SCAN+U+rVV10 can choose the wrong magnetic order, or give one to a crystal that really has none."], "structure": {"cell": {"a": 6.887, "c": 5.932}, "sites": [["Tl", "2c", "1/3", "2/3", 0.25], ["V", "2a", 0, 0, 0], ["Cl", "6h", 0.8341, 0.6682, 0.25]], "relaxed_in": "r²SCAN+U+rVV10 (U = 1 eV on V)", "starting_structure": "a calculated one from the Materials Project"}, "values": {"filled_shells": {"Tl 6s": {"electrons_per_atom": 2.0, "centre_eV": -4.72, "lower_mark_eV": -6.1, "upper_mark_eV": -2.6}, "Tl 6p": {"electrons_per_atom": 0.7, "centre_eV": null, "lower_mark_eV": null, "upper_mark_eV": -2.6}, "V 3d": {"electrons_per_atom": 3.7, "centre_eV": -1.04, "lower_mark_eV": -4.6, "upper_mark_eV": -0.1}, "Cl 3p": {"electrons_per_atom": 5.5, "centre_eV": -3.68, "lower_mark_eV": -5.3, "upper_mark_eV": -2.5}}, "shares_within_0.3_eV_of_the_valence_band_top_percent": {"V 3d": 85, "Cl 3p": 13, "Tl 6p": 1, "the rest": 1}, "shares_within_0.3_eV_of_the_conduction_band_bottom_percent": {"Tl 6p": 51, "V 3d": 35, "Cl 3p": 4, "the rest": 9}, "shares_of_the_highest_filled_state_percent": {"V 3d": 86, "Cl 3p": 13}, "shares_of_the_lowest_empty_state_percent": {"V 3d": 48, "Tl 6p": 45, "Cl 3p": 2, "the rest": 5}}, "ground_state": {"method": "r²SCAN+U+rVV10", "program": "our DFT code", "energy_above_hull_meV_per_atom": 0, "magnetic_order": "antiferromagnetic"}, "notes_on_the_results": {"notes": ["Part of Tl 6p lies far down, among the s bands, which pull its lower mark down to −16.1 eV, and can pull its centre too, which comes out at −6.67 eV, so neither is given as a value."]}, "run_times": {"this_property": ["Our DFT code, r²SCAN+U+rVV10 single point with density of states (20 atoms, 60 k-points, 400-point k-mesh for the density of states, spin-polarised): 79 s on 16 vCPUs (Intel Xeon)."]}}